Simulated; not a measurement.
{"formula": "Cs2Ag2Ni(SCN)6·2H2O", "space_group": "P2_1/c", "property": "band gap and magnetic moments under pressure", "method": {"name": "r²SCAN+rVV10, from cells of slightly less and more volume with the shape and atoms relaxed, at 0 K", "program": "dft", "known_error": "In our tests of r²SCAN on nine mostly stiff crystals without moments, the gap's dE/d ln V was on average 1.0 eV from the measured one and its dE/dP 7 meV per GPa, though a soft crystal's error per GPa can be many times that, and those tests say nothing of a magnet's slopes."}, "notes": ["The remaining notes are on the crystal's structure and ground state.", "Without a U, the gap in r²SCAN+rVV10 of a compound with moments on an open d shell can be several times too narrow.", "r²SCAN+rVV10 can choose the wrong magnetic order, or give one to a crystal that really has none."], "caution": "The crystal's structure or ground state is in some doubt; see the notes after the results.", "structure": {"cell": {"a": 7.309, "b": 19.091, "c": 7.295, "beta": 95.72}, "sites": [["Cs", "4e", 0.2223, 0.1166, 0.4589], ["Ag", "4e", 0.2788, 0.7079, 0.0517], ["Ni", "2a", 0, 0, 0], ["C", "4e", 0.0209, 0.659, 0.6231], ["C", "4e", 0.1916, 0.5451, 0.1542], ["C", "4e", 0.4788, 0.1512, 0.9576], ["O", "4e", 0.274, 0.0166, 0.1136], ["N", "4e", 0.0101, 0.604, 0.5522], ["N", "4e", 0.1002, 0.5182, 0.2571], ["N", "4e", 0.4773, 0.1011, 0.8633], ["H", "4e", 0.3344, 0.0414, 0.0192], ["H", "4e", 0.3454, 0.5265, 0.6364], ["S", "4e", 0.0329, 0.7345, 0.7306], ["S", "4e", 0.3077, 0.5785, 0.9958], ["S", "4e", 0.4744, 0.2194, 0.0935]], "relaxed_in": "r²SCAN+rVV10", "starting_structure": "a calculated one from the Open Quantum Materials Database"}, "values": {"gap_slope_with_pressure_meV_per_GPa": null, "gap_slope_with_log_volume_eV": null, "least_direct_gap_slope_with_log_volume_eV": null, "log_moment_slope_with_log_volume": null, "hydrostatic_bulk_modulus_GPa": null}, "ground_state": {"method": "r²SCAN+rVV10", "program": "dft", "energy_above_hull_meV_per_atom": 180, "band_gap_eV": 2.64, "magnetic_order": "ferromagnetic", "kind_of_order_is_decided_in_this_method": false}, "notes_on_the_results": {"notes": ["Under pressure the cell's shape doesn't follow smoothly, so the numbers that follow may be far off, and don't count as results. With 2% less and more volume (steps of 0.02 in ln V), and the shape and atoms relaxed, in the same magnetic order, the pressure changes by +0.31 and −0.21 GPa, which is a bulk modulus of 13.0 GPa. Each 1% of volume changes a by 0.42%, b by −0.14% and c by 0.66%, and the angles too. The r²SCAN+rVV10 gap changes by −38 meV when squeezed and by +31 meV when stretched, so dE/d ln V is 1.74 eV and dE/dP is −134.1 meV per GPa. The least direct gap changes by −26 meV when squeezed and by +28 meV when stretched, so its dE/d ln V is 1.36 eV and its dE/dP is −105.3 meV per GPa. The integral of the spin density's size, which is 0.08 μB per atom, changes by −0.54% when squeezed and by +0.67% when stretched, so d ln m/d ln V is 0.30. The net moment doesn't change.", "The remaining notes are on the crystal's structure and ground state.", "The magnetic order is undecided, since the lowest states are too close to rank with confidence. The spins lie 7.3 Å or more apart and hardly couple, so they would be paramagnetic at all but the lowest temperatures."]}, "run_times": {"this_property": ["r²SCAN+rVV10 relaxation in a fixed cell, 9 runs (58 atoms, 48 k-points, spin-polarised): from 82 s (3 steps) to 6.0 min (5 steps) on 16 vCPUs, summing to 31 min.", "r²SCAN+rVV10 single point with band energies, 3 runs (58 atoms, 48 k-points, bands at 41 k-points, spin-polarised): 87 to 94 s each on 16 vCPUs (Intel Xeon), summing to 4.5 min.", "Together these used 9.4 vCPU-hours."]}}